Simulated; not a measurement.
{"material": "amorphous SiO₂/largely crystalline HfO₂ with an oxide layer of 75% Ta and 25% Be", "family": "dipole layers between amorphous silica and largely crystalline hafnia", "design": {"dopant": "Ta", "codopant": "Be", "share": 25}, "added_cations_1e14_per_cm2": {"Be": 1.81, "Ta": 5.44}, "method": "Learned potentials made this structure. NEP89 quenched the two films, and PET-MAD relaxed them, and then, with every mass set to 25 u, melted the middle of the stack at 5000 K, held it at 3200 K for 4.5 ps, cooled it to 1400 K in 9 ps and then to 100 K, and relaxed it. r²SCAN at 500 eV (PAW, Γ point, dipole correction) then relaxed it for up to 12 steps, towards 0.12 eV/Å. Atoms tagged 0 stayed where the potentials put them, and those tagged 2 moved as one body. The undoped stacks' and crystalline oxides' values were calculated beforehand in the DFT code, with the same PAW files. A threshold shift is the vacuum step of a blank, which is the same stack with a layer of HfO₂, less this stack's.", "check_against_measurements": "This method missed its check: for six elements, differences between mean shifts were 0.32 V off, where 0.25 was allowed and predicting no change gives 0.44. That supports a large change's direction, and not its size. The other quantities are unchecked. No measured shift was compared for Be.", "limits": "There is no silicon channel, gate metal or fixed charge, and the layer was put at the interface by hand. The potentials have no explicit long-range electrostatics. PET-MAD's energies favour large dipoles more than r²SCAN's do, so it probably exaggerates differences between layers. The slab's free faces can set its gap. The melt's height is fixed by an assumed volume for each oxide, which the added thickness mostly repeats.", "note": "This is one small glass. Its step scatters from glass to glass by 0.6 to 1.2 V, depending on the layer, so only the mean of many is a prediction. A state's shares are as the DFT code divides it among the atoms, and another division would give other shares.", "zero_of_the_shifts": "The blank only adds HfO₂ to HfO₂, which should shift nothing, yet its vacuum step lies 0.26 ± 0.05 V from that of the stack with no layer, for an unknown cause. So the zero of these shifts is unsure by about that much, and those from the blank were mostly more negative than the measured ones. This layer's mean shift is negative from the blank and positive from the stack with no layer, so the calculation doesn't show which way it moves a threshold.", "threshold_shift_of_all_cells_V": {"mean": -0.051, "standard_error": 0.069, "cells": 128, "mean_from_the_stack_with_no_layer": 0.214}, "r2SCAN": {"vacuum_step_hafnia_less_silica_eV": -0.349, "slab_gap_eV": 3.258, "highest_filled_state_shares": {"O": 0.96, "Si": 0.0, "Hf": 0.04, "Ta": 0.0, "Be": 0.0}, "lowest_empty_state_shares": {"O": 0.32, "Si": 0.0, "Hf": 0.06, "Ta": 0.61, "Be": 0.0}, "threshold_shift_V": -1.291, "largest_force_left_eV_per_angstrom": 0.104, "dopants": {"Be": {"effective_coordination_number": 2.92, "oxygen_bond_angstrom": 1.551, "share_of_its_oxygens_on_Si": 0.5, "share_of_its_oxygens_on_Hf": 0.33}, "Ta": {"effective_coordination_number": 4.91, "oxygen_bond_angstrom": 1.938, "share_of_its_oxygens_on_Si": 0.28, "share_of_its_oxygens_on_Hf": 0.52}}, "Si_O_Si_bridges": 42, "oxygens_on_one_Si": 12, "O_O_bonds": 0}, "HSE06_on_that_structure": {"vacuum_step_hafnia_less_silica_eV": -0.385, "slab_gap_eV": 4.339}, "structure_from_the_learned_potentials": {"cell_angstrom": [10.5, 10.5, 29.0], "elements": "O O Si O Si O Si O O O O Si O Si O O Si O O O O O O Si O O O O Si O O O Si Si Si O O Si O O Si O Si O O Si Si O O Si O Si Si O Si Si O O O O O O O O O O O Si O O Si Si O O Hf Hf O O O Hf Hf O O O O Hf Hf O Hf O Hf Hf O O O O O O O Hf Hf O O O O O O O O O Hf Hf O O O Hf Hf O O Hf O Hf O O O O Hf O Hf Hf O Hf Hf O O O O O Hf O Hf O O O O O O O O Ta Ta O O Ta O O Ta Ta O Be Be O Ta O O O O O O", "tags": "0000110011101101010100000011000010000101101100111010111101000110010010101112212211121221222121112122111121111221121212222122211122211222121212211111111111111111111111111", "positions_angstrom": [[2.664, 7.051, 7.372], [5.564, 3.476, 7.844], [6.219, 0.589, 6.874], [2.446, 10.055, 8.784], [4.088, 4.582, 12.458], [9.479, 0.349, 12.342], [6.163, 3.412, 6.343], [1.375, 8.033, 5.34], [4.204, 1.275, 12.224], [6.688, 6.744, 10.012], [10.34, 7.633, 11.996], [8.824, 4.387, 7.161], [4.756, 5.738, 11.597], [5.162, 2.262, 11.371], [7.292, 1.156, 7.986], [0.832, 5.488, 10.761], [5.41, 6.345, 5.85], [4.118, 7.234, 9.651], [6.736, 7.254, 5.541], [8.929, 1.681, 10.109], [0.376, 8.959, 7.591], [8.032, 5.595, 7.841], [9.531, 3.603, 8.402], [0.558, 3.048, 8.424], [3.46, 4.846, 8.422], [6.916, 9.828, 6.139], [5.483, 3.453, 12.538], [6.315, 1.492, 10.576], [0.179, 8.973, 5.993], [4.008, 6.889, 5.156], [3.392, 2.081, 8.444], [5.607, 4.732, 5.526], [1.178, 4.009, 11.252], [7.649, 8.38, 6.331], [3.836, 6.4, 8.299], [9.908, 4.815, 6.021], [5.872, 1.86, 5.877], [9.392, 0.213, 10.723], [5.21, 6.528, 7.448], [1.255, 7.818, 9.76], [9.703, 3.658, 13.689], [7.77, 8.082, 7.942], [5.277, 7.03, 10.775], [9.295, 6.832, 9.734], [9.162, 8.438, 5.694], [3.307, 0.58, 7.822], [7.915, 6.811, 8.923], [2.582, 3.058, 16.82], [0.054, 3.505, 12.329], [0.934, 4.253, 5.915], [10.26, 4.88, 14.611], [4.21, 3.451, 8.708], [7.518, 1.005, 9.592], [6.846, 6.875, 13.856], [1.078, 9.235, 9.016], [6.418, 0.023, 15.969], [0.987, 2.714, 5.294], [4.552, 3.293, 10.284], [1.383, 4.032, 7.445], [1.86, 5.415, 5.282], [4.829, 0.07, 7.57], [1.137, 3.036, 9.942], [4.188, 2.311, 14.907], [2.594, 0.757, 6.367], [7.766, 3.491, 6.362], [9.671, 2.302, 14.599], [0.278, 0.039, 5.486], [2.464, 6.873, 5.752], [5.308, 8.197, 11.924], [0.528, 1.597, 7.675], [0.152, 6.952, 10.603], [1.073, 1.298, 6.145], [0.433, 5.459, 17.481], [6.96, 1.504, 15.703], [8.507, 2.418, 16.602], [2.512, 8.708, 23.424], [1.042, 8.711, 22.03], [2.139, 1.847, 18.956], [9.012, 8.719, 21.823], [2.514, 1.706, 23.423], [8.716, 8.881, 19.828], [10.238, 10.398, 20.145], [9.646, 7.152, 15.36], [1.366, 10.46, 23.844], [4.5, 7.605, 15.303], [2.513, 5.204, 23.421], [10.43, 3.458, 22.308], [2.295, 4.813, 19.297], [7.767, 5.21, 23.408], [3.811, 6.957, 23.793], [5.176, 6.959, 22.318], [1.067, 3.559, 18.384], [3.81, 10.457, 23.798], [7.67, 2.297, 18.516], [1.614, 6.874, 13.868], [7.684, 0.211, 19.902], [9.013, 1.709, 21.826], [4.859, 10.398, 16.323], [1.045, 5.207, 22.025], [5.174, 10.458, 22.32], [4.141, 5.016, 19.704], [2.936, 9.906, 18.059], [4.978, 10.43, 20.152], [3.834, 9.598, 14.095], [3.758, 8.712, 21.837], [8.414, 4.313, 16.52], [10.073, 7.191, 20.155], [5.25, 3.406, 20.2], [7.288, 7.676, 19.231], [6.288, 8.71, 22.024], [5.177, 3.458, 22.317], [4.222, 4.221, 15.785], [10.394, 3.286, 20.058], [6.29, 1.707, 22.031], [2.623, 5.417, 16.004], [10.432, 6.959, 22.306], [3.845, 8.768, 19.633], [9.063, 6.962, 23.776], [6.62, 10.456, 23.842], [7.765, 8.71, 23.409], [9.016, 5.211, 21.823], [6.04, 6.936, 17.952], [1.366, 3.459, 23.844], [9.062, 10.461, 23.786], [3.762, 1.705, 21.837], [2.263, 7.669, 19.56], [0.709, 7.129, 18.585], [1.755, 7.88, 16.525], [7.768, 1.708, 23.413], [10.428, 10.461, 22.31], [3.81, 3.454, 23.793], [8.81, 8.701, 16.343], [9.331, 1.591, 19.653], [6.29, 5.21, 22.023], [6.621, 3.462, 23.838], [1.369, 6.956, 23.839], [4.884, 6.91, 20.019], [9.061, 3.46, 23.779], [8.094, 5.677, 15.137], [3.762, 5.205, 21.837], [6.06, 1.572, 19.6], [1.044, 1.71, 22.028], [6.622, 6.96, 23.837], [9.824, 8.58, 18.002], [2.672, 3.983, 11.917], [6.65, 9.573, 14.592], [0.213, 10.14, 10.057], [7.302, 9.797, 17.11], [6.18, 4.477, 15.078], [3.161, 1.343, 17.526], [5.577, 8.182, 13.851], [3.879, 4.94, 13.968], [4.986, 5.172, 17.784], [10.491, 0.413, 13.919], [4.54, 8.188, 17.732], [9.532, 10.337, 15.449], [1.073, 6.209, 15.469], [3.362, 9.008, 16.225], [7.354, 7.074, 16.468], [0.776, 7.929, 13.121], [6.569, 3.867, 13.73], [7.996, 10.014, 10.159], [3.361, 0.953, 13.977], [10.14, 2.052, 17.734], [8.124, 4.132, 13.507], [2.459, 0.318, 15.815], [4.881, 1.856, 18.022], [0.864, 9.348, 13.703], [1.606, 1.439, 13.546]]}, "structure_after_r2SCAN": {"cell_angstrom": [10.5, 10.5, 29.0], "elements": "O O Si O Si O Si O O O O Si O Si O O Si O O O O O O Si O O O O Si O O O Si Si Si O O Si O O Si O Si O O Si Si O O Si O Si Si O Si Si O O O O O O O O O O O Si O O Si Si O O Hf Hf O O O Hf Hf O O O O Hf Hf O Hf O Hf Hf O O O O O O O Hf Hf O O O O O O O O O Hf Hf O O O Hf Hf O O Hf O Hf O O O O Hf O Hf Hf O Hf Hf O O O O O Hf O Hf O O O O O O O O Ta Ta O O Ta O O Ta Ta O Be Be O Ta O O O O O O", "tags": "0000110011101101010100000011000010000101101100111010111101000110010010101112212211121221222121112122111121111221121212222122211122211222121212211111111111111111111111111", "positions_angstrom": [[2.664, 7.051, 7.372], [5.564, 3.476, 7.844], [6.219, 0.589, 6.874], [2.446, 10.055, 8.784], [4.191, 4.576, 12.386], [9.538, 0.382, 12.313], [6.163, 3.412, 6.343], [1.375, 8.033, 5.34], [4.317, 1.225, 12.172], [6.723, 6.742, 9.973], [10.389, 7.548, 11.984], [8.824, 4.387, 7.161], [4.863, 5.71, 11.509], [5.236, 2.25, 11.341], [7.292, 1.156, 7.986], [0.88, 5.453, 10.67], [5.41, 6.345, 5.85], [4.124, 7.243, 9.636], [6.736, 7.254, 5.541], [9.003, 1.662, 10.052], [0.376, 8.959, 7.591], [8.032, 5.595, 7.841], [9.531, 3.603, 8.402], [0.558, 3.048, 8.424], [3.46, 4.846, 8.422], [6.916, 9.828, 6.139], [5.585, 3.448, 12.473], [6.408, 1.524, 10.55], [0.179, 8.973, 5.993], [4.008, 6.889, 5.156], [3.392, 2.081, 8.444], [5.607, 4.732, 5.526], [1.273, 3.996, 11.188], [7.649, 8.38, 6.331], [3.836, 6.4, 8.299], [9.908, 4.815, 6.021], [5.872, 1.86, 5.877], [9.434, 0.206, 10.71], [5.21, 6.528, 7.448], [1.29, 7.795, 9.735], [9.841, 3.649, 13.59], [7.77, 8.082, 7.942], [5.317, 7.034, 10.722], [9.335, 6.83, 9.703], [9.162, 8.438, 5.694], [3.307, 0.58, 7.822], [7.949, 6.812, 8.912], [2.808, 3.058, 16.682], [0.167, 3.435, 12.233], [0.934, 4.253, 5.915], [10.435, 4.896, 14.45], [4.21, 3.451, 8.708], [7.578, 1.0, 9.572], [7.054, 6.912, 13.66], [1.095, 9.214, 9.01], [6.608, 0.076, 15.767], [0.987, 2.714, 5.294], [4.589, 3.271, 10.266], [1.383, 4.032, 7.445], [1.86, 5.415, 5.282], [4.829, 0.07, 7.57], [1.211, 3.007, 9.898], [4.368, 2.326, 14.791], [2.594, 0.757, 6.367], [7.766, 3.491, 6.362], [9.835, 2.315, 14.518], [0.278, 0.039, 5.486], [2.464, 6.873, 5.752], [5.36, 8.216, 11.83], [0.528, 1.597, 7.675], [0.194, 6.915, 10.57], [1.073, 1.298, 6.145], [0.618, 5.48, 17.328], [7.173, 1.555, 15.523], [8.678, 2.488, 16.48], [2.827, 8.728, 23.24], [1.357, 8.731, 21.846], [2.334, 1.844, 18.815], [9.328, 8.739, 21.639], [2.829, 1.726, 23.239], [9.013, 8.916, 19.665], [10.537, 10.43, 19.95], [9.869, 7.188, 15.217], [1.682, 10.479, 23.66], [4.747, 7.575, 15.206], [2.828, 5.224, 23.237], [10.745, 3.477, 22.124], [2.555, 4.822, 19.107], [8.082, 5.23, 23.224], [4.126, 6.977, 23.609], [5.491, 6.978, 22.134], [1.3, 3.594, 18.204], [4.125, 10.477, 23.614], [7.908, 2.335, 18.382], [1.802, 6.9, 13.726], [7.978, 0.221, 19.713], [9.328, 1.728, 21.642], [5.041, 10.486, 16.125], [1.36, 5.227, 21.841], [5.489, 10.478, 22.136], [4.394, 5.044, 19.543], [3.196, 9.901, 17.937], [5.284, 10.43, 19.972], [3.954, 9.531, 14.037], [4.074, 8.732, 21.653], [8.574, 4.38, 16.363], [10.375, 7.209, 19.988], [5.532, 3.454, 20.018], [7.621, 7.709, 18.976], [6.604, 8.729, 21.84], [5.492, 3.477, 22.133], [4.412, 4.255, 15.696], [10.675, 3.308, 19.888], [6.606, 1.726, 21.847], [2.791, 5.428, 15.91], [10.747, 6.978, 22.122], [4.128, 8.782, 19.479], [9.379, 6.982, 23.592], [6.936, 10.476, 23.658], [8.081, 8.73, 23.225], [9.332, 5.23, 21.638], [6.293, 6.941, 17.795], [1.681, 3.478, 23.66], [9.377, 10.481, 23.602], [4.078, 1.725, 21.653], [2.586, 7.621, 19.386], [0.995, 7.135, 18.428], [1.994, 7.891, 16.375], [8.083, 1.727, 23.229], [10.743, 10.481, 22.126], [4.126, 3.474, 23.609], [9.016, 8.688, 16.259], [9.61, 1.612, 19.481], [6.606, 5.23, 21.839], [6.936, 3.482, 23.654], [1.684, 6.976, 23.655], [5.207, 6.925, 19.822], [9.376, 3.48, 23.595], [8.287, 5.72, 14.952], [4.078, 5.224, 21.653], [6.315, 1.601, 19.45], [1.36, 1.729, 21.844], [6.938, 6.98, 23.653], [10.116, 8.608, 17.851], [2.755, 4.011, 11.862], [6.788, 9.646, 14.376], [0.242, 10.104, 10.059], [7.491, 9.831, 16.897], [6.347, 4.536, 14.94], [3.378, 1.342, 17.414], [5.752, 8.191, 13.725], [4.019, 4.963, 13.886], [5.201, 5.192, 17.605], [10.67, 0.429, 13.818], [4.846, 8.246, 17.568], [9.765, 10.287, 15.325], [1.257, 6.219, 15.32], [3.601, 8.99, 16.101], [7.551, 7.105, 16.268], [0.913, 7.931, 13.009], [6.716, 3.888, 13.616], [8.034, 10.012, 10.155], [3.512, 0.93, 13.959], [10.358, 2.122, 17.543], [8.273, 4.118, 13.369], [2.617, 0.312, 15.733], [5.099, 1.876, 17.903], [1.049, 9.393, 13.448], [1.783, 1.483, 13.504]]}, "run_times": ["melt and quench of 2 cells with the learned potential PET-MAD, 64 runs (169 atoms): 2,091 to 5,476 s each on 4 vCPUs (AMD EPYC, Intel Xeon).", "r²SCAN relaxation, 128 runs (169 atoms): 141 to 1,250 s each on 16 vCPUs (AMD EPYC, Intel Xeon).", "HSE06 single point, 4 runs (169 atoms): 439 to 1,078 s each on 16 vCPUs (AMD EPYC, Intel Xeon)."]}